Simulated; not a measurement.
{"formula": "ScTi2NiIr2Al3", "space_group": "Amm2", "property": "orbital make-up of the electronic states", "method": {"name": "r²SCAN, with Löwdin's projections of the states", "program": "our DFT code", "known_error": "In our tests on 61 crystals, our DFT code and VASP agreed within 0.05 eV on a centre and 1 point on a share nine times in ten, but another choice of orbitals often changes a share by 10 to 60% of itself, and typically moves a centre by 0.1 eV, or by 0.3 for an early metal's d and 0.7 for a metal's p."}, "notes": ["Our DFT code projects the states on free atoms' orbitals, made orthogonal by Löwdin's method, and our own script averages over energy, so counts and shares are approximate.", "A shell's centre is the mean energy of the middle 80% of its filled states, over all its element's atoms, and its marks are the means around their 10% and 90% points. Its count includes its share of the bonds, so a formally empty shell has one too.", "Energies are from the Fermi level, and states are counted down to −12 eV, or −17 for Sc 3d, Ti 3d and Al 3p. A shell may have gaps between its marks, so its centre is a mean and needn't be a level. Weight in a distant band can pull a mark far out, and the centre too.", "Densities of states are of both spins, and are converged to about 5%, except beside narrow peaks and in dips. Those at the Fermi level are averaged over about 0.1 eV, so beside a steep edge they take in its tail.", "The rest of the states lies in shells that aren't named, such as most elements' outer s, or in no orbital, as between the atoms. Most metals' empty p shells aren't projected on, so their neighbours' counts and shares take in part of that weight.", "The d shell of Sc is wide enough to take in part of the neighbours' states, so its weight in the filled states and at the Fermi level can be too high.", "These states are calculated without spin–orbit coupling, which would split Ir 5d."], "values": {"filled_shells": {"Sc 3d": {"electrons_per_atom": 1.9, "centre_eV": -2.33, "lower_mark_eV": -5.2, "upper_mark_eV": -0.4}, "Ti 3d": {"electrons_per_atom": 2.8, "centre_eV": -2.18, "lower_mark_eV": -4.8, "upper_mark_eV": -0.3}, "Ni 3d": {"electrons_per_atom": 8.9, "centre_eV": -2.26, "lower_mark_eV": -3.4, "upper_mark_eV": -1.1}, "Ir 5d": {"electrons_per_atom": 8.0, "centre_eV": -3.2, "lower_mark_eV": -4.7, "upper_mark_eV": -1.7}, "Al 3p": {"electrons_per_atom": 2.4, "centre_eV": -3.2, "lower_mark_eV": -6.5, "upper_mark_eV": -0.5}}, "states_at_the_fermi_level_per_eV_per_atom": 0.6, "mean_states_per_eV_per_atom_in_ranges_from_the_fermi_level": {"−1.5 to 0 eV": 0.64, "−0.3 to 0 eV": 0.59, "0 to 0.3 eV": 0.37, "0 to 1.5 eV": 0.53}, "shares_at_the_fermi_level_percent": {"Ti 3d": 34, "Al 3p": 27, "Ir 5d": 12, "Sc 3d": 10, "Ni 3d": 9, "the rest": 8}, "states_at_the_fermi_level_per_eV_per_atom_of_its_element": {"Sc 3d": 0.56, "Ti 3d": 0.91, "Ni 3d": 0.48, "Ir 5d": 0.33, "Al 3p": 0.48}}, "structure": {"cell": {"a": 3.075, "b": 12.488, "c": 7.137}, "sites": [["Sc", "2a", 0, 0, 0], ["Ti", "4d", 0, 0.1959, 0.4046], ["Ni", "2a", 0, 0, 0.6021], ["Ir", "4e", 0.5, 0.1733, 0.1077], ["Al", "2b", 0.5, 0, 0.3452], ["Al", "4e", 0.5, 0.1317, 0.7308]], "relaxed_in": "r²SCAN", "starting_structure": "a calculated one from the Open Quantum Materials Database"}, "ground_state": {"method": "r²SCAN", "program": "our DFT code", "energy_above_hull_meV_per_atom": 61, "magnetic_order": "none"}, "notes_on_the_results": {"notes": ["Within 1.5 eV of the Fermi level the density of states, per eV and atom and averaged over about 0.1 eV, is highest (1.03) at +1.15 eV. Within 1.5 eV of the Fermi level it is lowest (0.14) at +0.40 eV."]}, "run_times": {"this_property": ["Our DFT code, r²SCAN single point with density of states (9 atoms, 432 k-points, 2,541-point k-mesh for the density of states): 36 s on 16 vCPUs (AMD EPYC)."]}}